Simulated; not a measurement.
{"formula": "Si2ON2", "space_group": "Cmc2_1", "property": "a dopant's or impurity's charge states, levels and formation energy", "of": {"defect": "Fe on Si's site"}, "series": ["Guests on Si's site in Si2ON2 (Cmc2_1)", "Fe on Si's site in different crystals"], "results": {"r²SCAN": {"method": {"name": "r²SCAN supercell at one k-point, searched from several starting structures in PBEsol, corrected for its size, and set against HSE06's band edges, with the energies of the states that are stable or nearly so from a larger supercell of 160 atoms", "program": "VASP 6.6.1 for the supercells and the alignment of the band edges, and our DFT code for the host's permittivities, gap in HSE06 and competing phases, with our own scripts for the search, the relaxations and the size correction", "known_error": "As it's run here, against 45 measured levels of 3d metals on a site (19 in Si or Ge), this method was 0.21 eV off on average, or 17% of the gap (101% at worst), and mostly too high, where guessing mid-gap is 24% off. Any that it didn't find in the gap (8) count as at its edge. That missed our pass mark, since it often mistook the change from one guest to another. As it's run here, 30 levels of 3d metals were 0.19 eV from measured ones on average, or 22% of their mean depth, and mostly too high. Any that it didn't find in the gap (1) count as at its edge. The tests of the method as it's run here weren't blind: the calculation, and our rules for which values count, were refined after results on those cases had been seen, though nothing was fitted to them. With earlier builds and no larger supercell, a blind test passed our mark on 28 levels of Ti to Cu, nearly all in tetrahedral semiconductors, whose depths were 0.18 eV from measured ones on average (21% of the mean depth), though both in gaps of over 3.5 eV were 0.8 eV too high. Formation energies were checked only for 8 interstitial 3d metals in Si, and were 0.43 eV (16%) from measured ones on average, and mostly too low.", "formation_energies": "They are VASP's, all lowered by 0.12 eV, which is our DFT code's difference from it on single points at a charge of −1, each with its own elements. That is because VASP's PAW files here are lighter."}, "values": {"host_band_gap_in_HSE06_eV": 6.62, "stable_charges": [1, 0, -1, -2], "transition_levels": [{"charges": "+1/0", "above_valence_band_eV": 0.84, "below_conduction_band_eV": 5.78}, {"charges": "0/-1", "above_valence_band_eV": 1.74, "below_conduction_band_eV": 4.88}, {"charges": "-1/-2", "above_valence_band_eV": 4.98, "below_conduction_band_eV": 1.63}], "formation_energy_with_fermi_level_at_valence_band_top_eV": {"+2": 2.98, "+1": 2.97, "0": 3.81, "-1": 5.55, "-2": 10.53, "-3": 17.47, "-4": 24.21}, "formation_energy_with_fermi_level_in_mid_gap_eV": 2.24, "growth_for_these_energies": {"favours_the_defect": "most", "chemical_potentials_from_elements_at_0_K_eV": {"Fe": 0.0, "Si": -1.69}, "in_equilibrium_with": ["elemental Fe", "N₂ gas at 1000 K and 1 bar", "solid SiO₂ from the Materials Project"]}, "unpaired_electrons": {"+1": null, "0": 4, "-1": 5, "-2": 4}, "capture_of_a_carrier": {"charge_before": 0, "captures": "electron", "zero_phonon_line_eV": 4.88, "relaxation_energy_eV": 0.8, "mean_phonon_energy_meV": 104, "huang_rhys_factor": 7.7, "classical_barrier_to_nonradiative_capture_eV": 5.2, "emission_peak_if_radiative_eV": 4.08, "emission_width_at_300_K_eV": 0.69}}, "bader_charges": {"method": "Bader's partition of r²SCAN's density in our DFT code, on VASP's structures and spins, in units of e. They are usually much smaller than formal charges.", "by_the_cell's_charge": {"+1": {"guest": 1.61, "atom_that_it_replaces": 3.26, "nearest_neighbours": [{"element": "O", "count": 1, "mean_charge": -1.24, "in_the_perfect_crystal": -1.7}, {"element": "N", "count": 3, "mean_charge": -1.81, "in_the_perfect_crystal": -2.41}]}, "0": {"guest": 1.69, "atom_that_it_replaces": 3.26, "nearest_neighbours": [{"element": "O", "count": 1, "mean_charge": -1.38, "in_the_perfect_crystal": -1.7}, {"element": "N", "count": 3, "mean_charge": -2.02, "in_the_perfect_crystal": -2.41}]}, "−1": {"guest": 1.67, "atom_that_it_replaces": 3.26, "nearest_neighbours": [{"element": "O", "count": 1, "mean_charge": -1.51, "in_the_perfect_crystal": -1.7}, {"element": "N", "count": 3, "mean_charge": -2.2, "in_the_perfect_crystal": -2.41}]}, "−2": {"guest": 1.3, "atom_that_it_replaces": 3.26, "nearest_neighbours": [{"element": "O", "count": 1, "mean_charge": -1.57, "in_the_perfect_crystal": -1.7}, {"element": "N", "count": 3, "mean_charge": -2.3, "in_the_perfect_crystal": -2.41}]}}}, "second_code": {"method": "Our DFT code repeated the stable states in r²SCAN as single points on VASP's structures and spins, with its own PAW files and its own energies of the elements. It then searched each for a lower electronic state, with the spin free and the atoms held. The structures, the band edges, any change in a larger supercell and any hydrogen-like estimate are taken from the first calculation, so those aren't checked.", "levels_above_valence_band": {"(+1/0)": {"VASP_eV": 0.84, "dft_eV": 0.88, "difference_as_percent_of_the_gap": 0.6}, "(0/−1)": {"VASP_eV": 1.74, "dft_eV": 1.77, "difference_as_percent_of_the_gap": 0.5}, "(−1/−2)": {"VASP_eV": 4.98, "dft_eV": 4.98, "difference_as_percent_of_the_gap": 0.0}}, "formation_energy_from_the_elements_in_mid_gap": {"VASP_eV": 4.05, "dft_eV": 3.93, "difference_as_percent": -2.8}, "search_by_charge": {"+1": "It found no state more than 0.05 eV lower.", "0": "It found no state more than 0.05 eV lower.", "−1": "It found no state more than 0.05 eV lower.", "−2": "It found no state more than 0.05 eV lower."}}}, "HSE06": {"method": {"name": "HSE06 supercell at one k-point, with the atoms relaxed from where r²SCAN left them after a search in PBEsol, and also from where the other hybrid did, and corrected for its size, with r²SCAN's changes of energy in a larger supercell of 160 atoms", "program": "Our DFT code, after the semilocal runs in VASP 6.6.1, with our own scripts for the search, the relaxations and the size correction", "known_error": "As it's run here, against 45 measured levels of 3d metals on a site (19 in Si or Ge), this method was 0.18 eV off on average, or 16% of the gap (101% at worst), where guessing mid-gap is 24% off. Any that it didn't find in the gap (7) count as at its edge. That missed our pass mark, since it often mistook the change from one guest to another. As it's run here, 30 levels of 3d metals were 0.18 eV from measured ones on average, or 21% of their mean depth. Any that it didn't find in the gap (5) count as at its edge. The tests of the method as it's run here weren't blind: the calculation, and our rules for which values count, were refined after results on those cases had been seen, though nothing was fitted to them."}, "values": {"host_band_gap_eV": 6.6, "stable_charges": [1, 0, -1, -2], "transition_levels": [{"charges": "+1/0", "above_valence_band_eV": 0.19, "below_conduction_band_eV": 6.41}, {"charges": "0/-1", "above_valence_band_eV": 1.1, "below_conduction_band_eV": 5.49}, {"charges": "-1/-2", "above_valence_band_eV": 4.64, "below_conduction_band_eV": 1.96}], "capture_of_a_carrier": {"charge_before": -2, "captures": "hole", "zero_phonon_line_eV": 4.64, "relaxation_energy_eV": 0.81, "mean_phonon_energy_meV": 105, "huang_rhys_factor": 7.7, "classical_barrier_to_nonradiative_capture_eV": 4.54, "emission_peak_if_radiative_eV": 3.83, "emission_width_at_300_K_eV": 0.7}}}, "DD-RSH-CAM": {"method": {"name": "DD-RSH-CAM supercell at one k-point, with the atoms relaxed from where r²SCAN left them after a search in PBEsol, and also from where the other hybrid did, and corrected for its size, with r²SCAN's changes of energy in a larger supercell of 160 atoms", "program": "Our DFT code, after the semilocal runs in VASP 6.6.1, with our own scripts for the search, the relaxations and the size correction", "known_error": "As it's run here, against 42 measured levels of 3d metals on a site (19 in Si or Ge), this method was 0.23 eV off on average, or 19% of the gap (89% at worst), where guessing mid-gap is 24% off. Any that it didn't find in the gap (7) count as at its edge. That missed our pass mark, since it often mistook the change from one guest to another. It gave no value for 3 more. As it's run here, 27 levels of 3d metals were 0.44 eV from measured ones on average, or 51% of their mean depth. We count that as a miss. Any that it didn't find in the gap (7) count as at its edge. It gave no value for 3 more, which may be the harder ones. The tests of the method as it's run here weren't blind: the calculation, and our rules for which values count, were refined after results on those cases had been seen, though nothing was fitted to them."}, "values": {"host_band_gap_eV": 8.13, "stable_charges": [2, 1, 0, -1, -2, -4], "transition_levels": [{"charges": "+2/+1", "above_valence_band_eV": 0.41, "below_conduction_band_eV": 7.72}, {"charges": "+1/0", "above_valence_band_eV": 1.22, "below_conduction_band_eV": 6.91}, {"charges": "0/-1", "above_valence_band_eV": 1.85, "below_conduction_band_eV": 6.28}, {"charges": "-1/-2", "above_valence_band_eV": 6.05, "below_conduction_band_eV": 2.08}, {"charges": "-2/-4", "above_valence_band_eV": 8.03, "below_conduction_band_eV": 0.09}], "capture_of_a_carrier": {"charge_before": -2, "captures": "hole", "zero_phonon_line_eV": 6.05, "relaxation_energy_eV": 0.92, "mean_phonon_energy_meV": 109, "huang_rhys_factor": 8.4, "classical_barrier_to_nonradiative_capture_eV": 7.18, "emission_peak_if_radiative_eV": 5.13, "emission_width_at_300_K_eV": 0.76}}}}, "agreement": "The functionals r²SCAN, HSE06 and DD-RSH-CAM agree that this defect can turn positive (a donor level) or negative (an acceptor level), but not on its charges: in r²SCAN and HSE06 it is stable at a charge of +1, 0, −1 and −2; in DD-RSH-CAM at +2, +1, 0, −1, −2 and −4. A level counts here however deep it is, and needn't dope the crystal. Of the levels that can be compared, (+1/0) differs most: r²SCAN, HSE06 and DD-RSH-CAM put it 13%, 3% and 15% of the way up their gaps, and differ by 12% of the gap. These results aren't independent: the hybrids start from r²SCAN's structures and spins, or from each other's, and try no other charge, and r²SCAN takes HSE06's band edges. At a charge of +1 their spins differ, with a net moment of 1 μB in r²SCAN, 3 μB in HSE06 and 3 μB in DD-RSH-CAM.", "formation_energy_from_the_elements_in_mid_gap": {"about": "The guest comes from its element at 0 K, and any atom that it replaces returns to its own, so no compound limits their chemical potentials. The Fermi level is in the middle of HSE06's gap, and each method has its own lowest charge there. The elements have r²SCAN's structures and magnetic orders in each method, but for weak moments and moves worth under 0.05 eV, and any change that r²SCAN found in a larger supercell is added in each. Unless it's noted otherwise, the r²SCAN and rev-vdW-DF2 values are VASP's, shifted by our DFT code's difference from it on single points in r²SCAN. The HSE06 value comes from the same code and supercells as its levels, with no dispersion forces. The rev-vdW-DF2 value comes from single points in VASP on r²SCAN's structures and spins, at each charge within 0.5 eV of the lowest in r²SCAN. HSE06's and rev-vdW-DF2's formation energies haven't been checked against measurements. HSE06's value rests on elemental Fe, and a hybrid is poorly suited to a magnetic metal.", "r²SCAN": {"program": "VASP, shifted towards our DFT code", "charge": -1, "energy_eV": 3.93}, "HSE06": {"program": "our DFT code", "charge": -1, "energy_eV": 3.36, "by_charge_with_fermi_level_at_valence_band_top_eV": {"+1": 5.37, "0": 5.56, "−1": 6.66, "−2": 11.3}}, "rev-vdW-DF2": {"program": "VASP, shifted towards our DFT code", "charge": -1, "energy_eV": 4.21}, "agreement": {"on_the_sign": "they agree", "spread_eV": 0.85, "spread_as_percent_of_the_mean_size": 22}}, "explaining_quantities": {"about": "These are for the first supercell, and the charges that came out stable, except those whose energy is only an estimate. Each functional relaxes from the last one's structure, and stops once it's predicted to gain under 8 meV more (16 in r²SCAN, after its first step), so distances may be a few hundredths of an Å off its own minimum, or still the last one's. One k-point can split bonds that should be equal, by as much as 6% for a soft centre in a narrow gap, and so a splitting of that size doesn't show a real distortion. A guest's move off its site may be false too. Orbitals are Kohn–Sham ones at the supercell's one k-point, which misses the band edges, and count from that functional's own valence-band top with no correction for the cell's charge, so they aren't transition levels. The nearest atoms needn't all be bonded.", "host_band_edges_on_r²SCAN's_structure_with_the_mean_potentials_aligned": {"r²SCAN": {"valence_band_top_eV": 0.0, "conduction_band_bottom_eV": 5.63}, "HSE06": {"valence_band_top_eV": -0.72, "conduction_band_bottom_eV": 5.9}}, "host_static_permittivity_in_r²SCAN_principal_values": [5.4, 6.1, 6.5], "r²SCAN": {"moments_and_shares": "within VASP's atomic spheres", "nearest_atoms_of_the_replaced_atom_Å": {"O": [1.62], "N": [1.72, 1.72, 1.73]}, "by_charge": {"+1": {"is_settled": false, "nearest_atoms_Å": {"O": [1.69], "N": [1.77, 1.77, 1.77]}, "guest_off_its_site_Å": 0.06, "largest_move_of_a_host_atom_Å": 0.17, "the_cell's_moment_μB": 1, "moment_on_the_guest_μB": 0.7, "highest_filled_orbital": {"eV": 0.01, "percent_on_the_guest": 62}, "lowest_empty_orbital": {"eV": 0.84, "percent_on_the_guest": 68}}, "0": {"nearest_atoms_Å": {"O": [1.78], "N": [1.82, 1.86, 1.87]}, "guest_off_its_site_Å": 0.11, "largest_move_of_a_host_atom_Å": 0.36, "the_cell's_moment_μB": 4, "moment_on_the_guest_μB": 3.27, "highest_filled_orbital": {"eV": 0.34, "percent_on_the_guest": 39}, "lowest_empty_orbital": {"eV": 0.94, "percent_on_the_guest": 48}}, "-1": {"nearest_atoms_Å": {"O": [1.83], "N": [1.89, 1.9, 1.91]}, "guest_off_its_site_Å": 0.08, "largest_move_of_a_host_atom_Å": 0.36, "the_cell's_moment_μB": 5, "moment_on_the_guest_μB": 3.95, "highest_filled_orbital": {"eV": 0.79, "percent_on_the_guest": 40}, "lowest_empty_orbital": {"eV": 3.14, "percent_on_the_guest": 91}}, "-2": {"nearest_atoms_Å": {"O": [1.87], "N": [1.97, 1.98, 1.98]}, "guest_off_its_site_Å": 0.16, "largest_move_of_a_host_atom_Å": 0.54, "the_cell's_moment_μB": 4, "moment_on_the_guest_μB": 3.46, "highest_filled_orbital": {"eV": 4.13, "percent_on_the_guest": 93}, "lowest_empty_orbital": {"eV": 5.3, "percent_on_the_guest": 94}}}}, "HSE06": {"moments_and_shares": "Hirshfeld's and Voronoi's, in our DFT code", "nearest_atoms_of_the_replaced_atom_Å": {"O": [1.62], "N": [1.72, 1.72, 1.73]}, "by_charge": {"+1": {"nearest_atoms_Å": {"O": [1.74], "N": [1.79, 1.79, 1.8]}, "guest_off_its_site_Å": 0.08, "largest_move_of_a_host_atom_Å": 0.26, "the_cell's_moment_μB": 3, "moment_on_the_guest_μB": 2.9, "highest_filled_orbital": {"eV": -0.2, "percent_on_the_guest": 0}, "lowest_empty_orbital": {"eV": 1.1, "percent_on_the_guest": 28}}, "0": {"nearest_atoms_Å": {"O": [1.76], "N": [1.81, 1.85, 1.86]}, "guest_off_its_site_Å": 0.11, "largest_move_of_a_host_atom_Å": 0.34, "the_cell's_moment_μB": 4, "moment_on_the_guest_μB": 3.44, "highest_filled_orbital": {"eV": 0.0, "percent_on_the_guest": 13}, "lowest_empty_orbital": {"eV": 1.59, "percent_on_the_guest": 33}}, "-1": {"nearest_atoms_Å": {"O": [1.82], "N": [1.89, 1.9, 1.91]}, "guest_off_its_site_Å": 0.09, "largest_move_of_a_host_atom_Å": 0.35, "the_cell's_moment_μB": 5, "moment_on_the_guest_μB": 4.07, "highest_filled_orbital": {"eV": 0.44, "percent_on_the_guest": 17}, "lowest_empty_orbital": {"eV": 4.7, "percent_on_the_guest": 79}}, "-2": {"nearest_atoms_Å": {"O": [1.87], "N": [1.98, 1.98, 1.98]}, "guest_off_its_site_Å": 0.17, "largest_move_of_a_host_atom_Å": 0.54, "the_cell's_moment_μB": 4, "moment_on_the_guest_μB": 3.52, "highest_filled_orbital": {"eV": 3.22, "percent_on_the_guest": 84}, "lowest_empty_orbital": {"eV": 7.17, "percent_on_the_guest": 27}}}}, "DD-RSH-CAM": {"moments_and_shares": "Hirshfeld's and Voronoi's, in our DFT code", "nearest_atoms_of_the_replaced_atom_Å": {"O": [1.61], "N": [1.72, 1.72, 1.73]}, "by_charge": {"+2": {"nearest_atoms_Å": {"O": [1.73], "N": [1.92, 1.92, 1.95]}, "guest_off_its_site_Å": 0.17, "largest_move_of_a_host_atom_Å": 0.33, "the_cell's_moment_μB": 2, "moment_on_the_guest_μB": 4.22, "highest_filled_orbital": {"eV": -0.24, "percent_on_the_guest": 0}, "lowest_empty_orbital": {"eV": 2.94, "percent_on_the_guest": 5}}, "+1": {"nearest_atoms_Å": {"O": [1.76], "N": [1.85, 1.94, 1.97]}, "guest_off_its_site_Å": 0.18, "largest_move_of_a_host_atom_Å": 0.34, "the_cell's_moment_μB": 3, "moment_on_the_guest_μB": 4.26, "highest_filled_orbital": {"eV": -0.2, "percent_on_the_guest": 0}, "lowest_empty_orbital": {"eV": 3.27, "percent_on_the_guest": 3}}, "0": {"nearest_atoms_Å": {"O": [1.79], "N": [1.88, 1.89, 1.96]}, "guest_off_its_site_Å": 0.12, "largest_move_of_a_host_atom_Å": 0.35, "the_cell's_moment_μB": 4, "moment_on_the_guest_μB": 4.29, "highest_filled_orbital": {"eV": -0.01, "percent_on_the_guest": 2}, "lowest_empty_orbital": {"eV": 3.48, "percent_on_the_guest": 3}}, "-1": {"nearest_atoms_Å": {"O": [1.81], "N": [1.9, 1.9, 1.92]}, "guest_off_its_site_Å": 0.11, "largest_move_of_a_host_atom_Å": 0.36, "the_cell's_moment_μB": 5, "moment_on_the_guest_μB": 4.33, "highest_filled_orbital": {"eV": 0.15, "percent_on_the_guest": 2}, "lowest_empty_orbital": {"eV": 7.67, "percent_on_the_guest": 70}}, "-2": {"nearest_atoms_Å": {"O": [1.87], "N": [1.99, 1.99, 2.0]}, "guest_off_its_site_Å": 0.18, "largest_move_of_a_host_atom_Å": 0.56, "the_cell's_moment_μB": 4, "moment_on_the_guest_μB": 3.67, "highest_filled_orbital": {"eV": 2.55, "percent_on_the_guest": 82}, "lowest_empty_orbital": {"eV": 8.77, "percent_on_the_guest": 1}}, "-4": {"nearest_atoms_Å": {"N": [2.04, 2.07, 2.11], "O": [2.19], "Si": [2.47]}, "guest_off_its_site_Å": 0.53, "largest_move_of_a_host_atom_Å": 1.87, "the_cell's_moment_μB": 4, "moment_on_the_guest_μB": 3.71, "highest_filled_orbital": {"eV": 3.18, "percent_on_the_guest": 20}, "lowest_empty_orbital": {"eV": 8.53, "percent_on_the_guest": 16}}}}}, "structure": {"host": {"relaxed_in": "r²SCAN", "relaxed_by": "our DFT code", "cell": {"a": 8.885, "b": 5.501, "c": 4.856}, "sites": [["Si", "8b", 0.1768, 0.1507, 0], ["O", "4a", 0, 0.2111, 0.0515], ["N", "8b", 0.2182, 0.1241, 0.6551]], "starting_structure": "a measured one from the Crystallography Open Database"}, "defect_in_r²SCAN": {"supercell_vectors_Å": [[8.885, -5.501, 0.0], [-8.885, -5.501, 0.0], [0.0, -5.501, -9.712]], "the_16_nearest_atoms_from_the_guest_by_charge_Å": {"+1, not settled": [["O", -1.62, 0.43, 0.22], ["N", 1.06, 1.21, 0.74], ["N", 0.44, -0.21, -1.7], ["N", 0.43, -1.56, 0.72], ["Si", 0.02, -1.7, 2.43], ["Si", 1.36, 1.04, 2.45], ["Si", 1.36, 1.08, -2.46], ["Si", 0.02, -1.74, -2.46], ["Si", 1.37, 2.75, -0.05], ["Si", 1.37, -2.81, -0.05], ["N", 0.4, -0.19, 3.15], ["Si", -3.19, -0.05, -0.04], ["N", 0.96, 2.56, -1.7], ["O", -1.55, -2.01, -2.19], ["N", 0.96, -2.96, -1.71], ["O", -1.54, -2.02, 2.61]], "0": [["O", -1.62, 0.46, 0.59], ["N", 0.56, -0.2, -1.72], ["N", 0.35, -1.65, 0.77], ["N", 1.12, 1.27, 0.79], ["Si", 0.12, -1.71, -2.42], ["Si", 0.05, -1.68, 2.46], ["Si", 1.45, 1.09, -2.42], ["Si", 1.41, 1.07, 2.46], ["Si", 1.42, 2.76, 0.02], ["Si", -3.11, 0.02, 0.11], ["Si", 1.38, -2.8, 0.02], ["N", 0.47, -0.17, 3.19], ["N", 1.03, 2.58, -1.66], ["O", -1.46, -1.97, -2.14], ["N", 1.03, -2.95, -1.66], ["O", -1.51, -1.98, 2.78]], "-1": [["O", -1.71, 0.53, 0.41], ["N", 0.43, -0.21, -1.83], ["N", 1.21, 1.24, 0.8], ["N", 0.34, -1.71, 0.79], ["Si", 0.05, -1.72, 2.44], ["Si", 1.37, 1.02, -2.45], ["Si", 0.06, -1.73, -2.45], ["Si", 1.42, 1.03, 2.45], ["Si", 1.42, 2.7, 0.01], ["Si", 1.32, -2.83, 0.01], ["Si", -3.16, 0.01, 0.05], ["N", 1.0, 2.54, -1.67], ["N", 0.48, -0.22, 3.18], ["O", -1.51, -2.06, -2.2], ["N", 0.96, -2.98, -1.68], ["O", -1.53, -1.99, 2.78]], "-2": [["O", -1.71, 0.68, 0.35], ["N", 0.39, -1.78, 0.75], ["N", 0.45, -0.23, -1.91], ["N", 1.38, 1.2, 0.76], ["Si", 0.13, -1.75, 2.38], ["Si", 1.53, 1.0, 2.39], ["Si", 1.42, 0.98, -2.47], ["Si", 0.13, -1.74, -2.48], ["Si", 1.52, 2.65, -0.03], ["Si", -3.09, 0.02, 0.01], ["Si", 1.37, -2.85, -0.03], ["N", 0.58, -0.25, 3.14], ["N", 1.1, 2.52, -1.71], ["O", -1.45, -2.13, -2.27], ["N", 1.04, -3.01, -1.72], ["O", -1.44, -1.99, 2.77]]}}}, "notes": {"on all the methods": ["Charges from +2 to −4 were calculated, in a supercell of 80 atoms whose images lie 10.4 Å apart. There, at one mean-value k-point, away from Γ, VASP relaxed 112 defect structures with PBEsol, and then, with r²SCAN, the best at each charge that the defect held. A relaxation stops, often at its first step in the second functional, once it is predicted to gain under 4 meV more in the first or 8 meV in the second (16 after its first step), and that gain is counted. One that runs out of steps may have up to 50 meV left. The size correction (after Kumagai and Oba) uses a static permittivity of 5.4 to 6.5 by axis. Of the structures in PBEsol, 40 began from random distortions, at charges of +2, +1, 0, −1, −2 and −3. Where PBEsol left other forms near the best there, the lowest few were relaxed in r²SCAN too. Last, six in PBEsol began from the best structure of a nearby charge. That stage found no clearly lower state that is counted. Afterwards the best structure was relaxed again in r²SCAN with another net moment: 4 μB at −4. Such starting structures were picked by the spins that a hybrid or a second code had found in a first pass, by close d orbitals, or by the next charge's new spin. That gave a lower state, in the first supercell by 0.22 eV at −4 (from 2 to 4 μB).", "Only the nearest neighbours are listed, so longer bonds may be left out.", "Every value leaves out spin–orbit coupling, which in r²SCAN hardly changes the host's gap.", "The host was relaxed with its symmetry kept. On a coarser k-mesh that both codes took, VASP's gap with the supercell's PAW files differs from our DFT code's in HSE06 by +0.005 eV (+0.1%), and in DD-RSH-CAM by +0.015 eV (+0.2%).", "DD-RSH-CAM's share of exact exchange comes from the electronic permittivity in r²SCAN, and wasn't made self-consistent. Fitted to the screening in the random-phase approximation on r²SCAN's bands, its inverse range is 1.41 Å⁻¹.", "The search can still miss a lower structure. In 91 settled defects of a random sample, twelve further random starting structures at each charge that they held lowered the least energy at some Fermi level by over 0.1 eV in 11, in r²SCAN's first supercell. The median of those falls was 0.4 eV (17% of the gap), and the largest 1.9 eV. Counting unstable charges too, 27 of 424 states fell by over 0.1 eV. This record's values include no such further random structures.", "To scale any error here, 0.1 eV is 1.5% of this crystal's gap in HSE06. The tests and other runs of ours that the methods' notes cite mostly used earlier builds of the programs."], "on r²SCAN": ["Aligned by the mean electrostatic potential, HSE06's valence-band top lies 0.72 eV below r²SCAN's, and its conduction-band bottom 0.27 eV above r²SCAN's, whose gap is 5.63 eV with the supercell's settings. Unless it is said below, a deep level stays put while those edges move, so its depth changes by that edge's shift.", "With r²SCAN, VASP also relaxed the states that are stable or nearly so in a larger supercell, of 160 atoms whose images lie 13.2 Å apart, and corrected them likewise. That changed their energies by −0.10 eV at +2, −0.04 eV at +1, −0.01 eV at 0, −0.08 eV at −1, −0.20 eV at −2 and −0.13 eV at −3. The results include those changes, while the structures and the relaxation that follows a capture are the first cell's. Any other charge takes the change of the nearest one that was repeated. Counting from the valence-band top, the first cell alone gave (+1/0) at 0.81 eV; (0/−1) at 1.80 eV; (−1/−2) at 5.10 eV. A still larger cell might move (−1/−2) by up to as much again, either way.", "At a charge of −2, with four unpaired electrons and 93% of the atoms' spin on one Fe, it has 1 O at 1.87 Å and 3 N at 1.98 Å, where Si had 1 O at 1.62 Å and 3 N at 1.72 Å. At a charge of −1, with five unpaired electrons and 86% of the atoms' spin on one Fe, it has 1 O at 1.83 Å and 3 N at 1.90 Å, where Si had 1 O at 1.62 Å and 3 N at 1.72 Å. At a charge of 0, with four unpaired electrons and 87% of the atoms' spin on one Fe, it has 1 O at 1.78 Å and 3 N at 1.82 to 1.87 Å, where Si had 1 O at 1.62 Å and 3 N at 1.72 Å. At a charge of +1, with one unpaired electron and 71% of the atoms' spin on one Fe, it has 1 O at 1.69 Å and 3 N at 1.77 Å, where Si had 1 O at 1.62 Å and 3 N at 1.72 Å.", "At a charge of 0 the defect can capture an electron from the conduction-band bottom, which frees 4.88 eV. The atoms then move, by 1.6 amu^½ Å in mass-weighted distance, and give 0.80 eV to phonons, so the emission peaks at 4.08 eV. Of that relaxation, 0.28 eV is the correction for the cell's size, mostly for the ions' polarisation beyond it. The motion and its forces are only those within the cell. By the forces that set off that motion, the phonons' mean energy is 104 meV, and so the Huang–Rhys factor is 7.7. That makes the band 0.68 eV wide at half its height in the cold, and 0.69 eV at 300 K. The two states' parabolas cross 5.2 eV up, which is the classical barrier to capture without light. Any error in HSE06's gap passes into these energies. Stiff modes rule the phonons' mean energy, so the Huang–Rhys factor is a lower bound. This isn't the light of a transition within Fe's own d or f shells, which wasn't calculated. The electron is taken from its band's edge, though by this method it first traps itself in this crystal, by perhaps 0.17 eV, which would lower the zero-phonon line by as much. In our tests of an earlier version of this method in GaN, emission peaks were 0.15 to 0.9 eV too low, or 4 to 26% of its gap.", "Where Fe has a partly filled d or f shell, its levels are less sure, since r²SCAN misplaces such a shell. The spin isn't settled, since in the first supercell, with three unpaired electrons the charge of +1 lies only about 0.05 eV higher than with one.", "N₂ and O₂ are taken as no richer than at 1000 K and 1 bar, and all else is at 0 K. With the Fermi level less than 1.35 eV below the conduction-band bottom its energy is below zero, so it would form until it had pushed the Fermi level back.", "The size correction reaches 4.9 eV in the first supercell, so the energy at a charge of −2, −3 and −4 is less sure. HSE06 often makes so wide a gap too narrow, by a few tenths of an eV or, in the widest, by over 2 eV, so levels may lie further from one edge or both than is given, and one just inside the true gap may be missed. The edges' error also passes into the formation energies of charged states, and of those with a shallow or localised carrier.", "The chemical potentials rest on energies at 0 K in r²SCAN, by our DFT code, of the elements, the host and any competing phases, each relaxed within its symmetry and searched for lower magnetic states in small cells. Those phases were picked from lists of known and predicted crystals by earlier calculations and learned potentials' estimates, so one may have been missed. Unmeasured cells that seem to be only the host with a little of the guest weren't counted."], "on HSE06": ["Our DFT code then relaxed the perfect cell and twelve of the defect's structures in HSE06, on the same lattice. The perfect cell's atoms hardly moved. The valence-band top and the gap of 6.60 eV are HSE06's by our DFT code for the crystal's own cell, whose atoms were relaxed likewise, but on a k-mesh and with its symmetry kept. That narrowed the gap by 0.02 eV.", "At each structure's end our DFT code searched for a lower electronic state, with the net spin free. The atoms were held in that search, so it can miss a state that is lower only once they have moved. For the states that count it found none more than 0.03 eV lower.", "At a charge of +2 the defect was also relaxed from the structure and spin that it has in DD-RSH-CAM, which gave the state that counts, whose gain on relaxing is from there. At a charge of +1 the defect was also relaxed from the structure and spin that it has in DD-RSH-CAM, which gave no clearly lower state that it holds tightly. At a charge of 0 the defect was also relaxed from the structure and spin that it has in DD-RSH-CAM, which gave no clearly lower state that it holds tightly.", "With r²SCAN, VASP also relaxed the states that are stable or nearly so in a larger supercell, of 160 atoms whose images lie 13.2 Å apart, and corrected them likewise. That changed their energies by −0.10 eV at +2, −0.04 eV at +1, −0.01 eV at 0, −0.08 eV at −1, −0.20 eV at −2 and −0.13 eV at −3. HSE06 wasn't run in that cell, and its energies at those charges are given the same changes. A still larger cell might move a level by up to as much again, either way. Any other charge takes the change of the nearest one that was repeated.", "As the Fermi level rises through the gap, the defect's charge goes from +1 to 0, then −1, then −2. (+1/0) lies 0.19 eV above the valence-band top and 6.41 eV below the conduction-band bottom. (0/−1) lies 1.10 eV above the valence-band top and 5.49 eV below the conduction-band bottom. (−1/−2) lies 4.64 eV above the valence-band top and 1.96 eV below the conduction-band bottom.", "Counting from the valence-band top, the study from r²SCAN's energies, in HSE06's gap of 6.62 eV on r²SCAN's structure, has (+1/0) at 0.84 eV; (0/−1) at 1.74 eV; (−1/−2) at 4.98 eV.", "At a charge of −2, with four unpaired electrons and 88% of the atoms' spin on one Fe, it has 1 O at 1.87 Å and 3 N at 1.98 Å, where Si had 1 O at 1.62 Å and 3 N at 1.72 Å. At a charge of −1, with five unpaired electrons and 81% of the atoms' spin on one Fe, it has 1 O at 1.82 Å and 3 N at 1.90 Å, where Si had 1 O at 1.62 Å and 3 N at 1.72 Å. At a charge of 0, with four unpaired electrons and 84% of the atoms' spin on one Fe, it has 1 O at 1.76 Å and 3 N at 1.81 to 1.86 Å, where Si had 1 O at 1.62 Å and 3 N at 1.72 Å. At a charge of +1, with three unpaired electrons and 84% of the atoms' spin on one Fe, it has 1 O at 1.74 Å and 3 N at 1.79 Å, where Si had 1 O at 1.62 Å and 3 N at 1.72 Å.", "The defect's own relaxation in HSE06 gained 0.10 eV at +2, 0.04 eV at +1, 0.01 eV at 0, 0.01 eV at −1, 0.01 eV at −2, 0.07 eV at −3 and 0.06 eV at −4.", "At a charge of −2 the defect can capture a hole from the valence-band top, which frees 4.64 eV. The atoms then move, by 1.5 amu^½ Å in mass-weighted distance, and give 0.81 eV to phonons, so the emission peaks at 3.83 eV. Of that relaxation, 0.30 eV is the correction for the cell's size, mostly for the ions' polarisation beyond it. The motion and its forces are only those within the cell. By the forces that set off that motion, the phonons' mean energy is 105 meV, and so the Huang–Rhys factor is 7.7. That makes the band 0.69 eV wide at half its height in the cold, and 0.70 eV at 300 K. The two states' parabolas cross 4.5 eV up, which is the classical barrier to capture without light. Any error in HSE06's gap passes into these energies. Stiff modes rule the phonons' mean energy, so the Huang–Rhys factor is a lower bound. This isn't the light of a transition within Fe's own d or f shells, which wasn't calculated. This hybrid's light, as it's calculated here, wasn't checked against measurement.", "Where Fe has a partly filled d or f shell, its levels are less sure, since its starting structures and spins come from semilocal functionals, and a hybrid too can misplace such a shell.", "HSE06 often makes so wide a gap too narrow, by a few tenths of an eV or, in the widest, by over 2 eV, so levels may lie further from one edge or both than is given, and one just inside the true gap may be missed."], "on DD-RSH-CAM": ["Our DFT code then relaxed the perfect cell and eleven of the defect's structures in DD-RSH-CAM, on the same lattice. The perfect cell's atoms moved by up to 0.09 Å, which gained 0.27 eV, and the defect's structures were given the same moves beforehand. The valence-band top and the gap of 8.13 eV are DD-RSH-CAM's by our DFT code for the crystal's own cell, whose atoms were relaxed likewise, but on a k-mesh and with its symmetry kept. That narrowed the gap by 0.09 eV. DD-RSH-CAM's share of exact exchange falls from 100% at short range to 31% at long range, which is the inverse of the crystal's electronic permittivity, and is half way between at 0.3 Å.", "At each structure's end our DFT code searched for a lower electronic state, with the net spin free. The atoms were held in that search, so it can miss a state that is lower only once they have moved. For the states that count it found none more than 0.03 eV lower.", "At a charge of +1 the defect was also relaxed from the structure and spin that it has in HSE06, which gave no clearly lower state that it holds tightly. At a charge of 0 the defect was also relaxed from the structure and spin that it has in HSE06, which gave no clearly lower state that it holds tightly.", "With r²SCAN, VASP also relaxed the states that are stable or nearly so in a larger supercell, of 160 atoms whose images lie 13.2 Å apart, and corrected them likewise. That changed their energies by −0.10 eV at +2, −0.04 eV at +1, −0.01 eV at 0, −0.08 eV at −1, −0.20 eV at −2 and −0.13 eV at −3. DD-RSH-CAM wasn't run in that cell, and its energies at those charges are given the same changes. A still larger cell might move a level by up to as much again, either way. Any other charge takes the change of the nearest one that was repeated.", "As the Fermi level rises through the gap, the defect's charge goes from +2 to +1, then 0, then −1, then −2, then −4. (+2/+1) lies 0.41 eV above the valence-band top and 7.72 eV below the conduction-band bottom. (+1/0) lies 1.22 eV above the valence-band top and 6.91 eV below the conduction-band bottom. (0/−1) lies 1.85 eV above the valence-band top and 6.28 eV below the conduction-band bottom. (−1/−2) lies 6.05 eV above the valence-band top and 2.08 eV below the conduction-band bottom. (−2/−4) lies 8.03 eV above the valence-band top and 0.09 eV below the conduction-band bottom. It takes more than one electron at once (negative U), and there the charge −3 lies 0.55 eV higher.", "Counting from the valence-band top, the study from r²SCAN's energies, in HSE06's gap of 6.6 eV, has (+1/0) at 0.84 eV; (0/−1) at 1.74 eV; (−1/−2) at 4.98 eV. That puts (+1/0) 5.78 eV, (0/−1) 4.88 eV and (−1/−2) 1.63 eV below HSE06's conduction-band bottom.", "At a charge of −2, with four unpaired electrons and 92% of the atoms' spin on one Fe, it has 1 O at 1.87 Å and 3 N at 1.99 Å, where Si had 1 O at 1.61 Å and 3 N at 1.72 Å. At a charge of −1, with five unpaired electrons and 87% of the atoms' spin on one Fe, it has 1 O at 1.81 Å and 3 N at 1.91 Å, where Si had 1 O at 1.61 Å and 3 N at 1.72 Å. At a charge of 0, with four unpaired electrons and 76% of the atoms' spin on one Fe, it has 1 O at 1.79 Å and 3 N at 1.88 to 1.96 Å, where Si had 1 O at 1.61 Å and 3 N at 1.72 Å. At a charge of −4, with four unpaired electrons and 93% of the atoms' spin on one Fe, it has 3 N at 2.04 to 2.11 Å, 1 O at 2.19 Å and 1 Si at 2.47 Å, where Si had 1 O at 1.61 Å and 3 N at 1.72 Å, and lies 0.5 Å off the site, and one O atom has moved 1.9 Å off its site. At a charge of +1, with three unpaired electrons and 68% of the atoms' spin on one Fe, it has 1 O at 1.76 Å and 3 N at 1.85 to 1.97 Å, where Si had 1 O at 1.61 Å and 3 N at 1.72 Å.", "The defect's own relaxation in DD-RSH-CAM gained 1.64 eV at +2, 1.19 eV at +1, 0.66 eV at 0, 0.03 eV at −1, 0.06 eV at −2, 0.29 eV at −3 and 0.31 eV at −4.", "At a charge of −2 the defect can capture a hole from the valence-band top, which frees 6.05 eV. The atoms then move, by 1.5 amu^½ Å in mass-weighted distance, and give 0.92 eV to phonons, so the emission peaks at 5.13 eV. Of that relaxation, 0.32 eV is the correction for the cell's size, mostly for the ions' polarisation beyond it. The motion and its forces are only those within the cell. By the forces that set off that motion, the phonons' mean energy is 109 meV, and so the Huang–Rhys factor is 8.4. That makes the band 0.74 eV wide at half its height in the cold, and 0.76 eV at 300 K. The two states' parabolas cross 7.2 eV up, which is the classical barrier to capture without light. Any error in DD-RSH-CAM's gap passes into these energies. Stiff modes rule the phonons' mean energy, so the Huang–Rhys factor is a lower bound. This isn't the light of a transition within Fe's own d or f shells, which wasn't calculated. This hybrid's light, as it's calculated here, wasn't checked against measurement.", "Where Fe has a partly filled d or f shell, its levels are less sure, since its starting structures and spins come from semilocal functionals, and a hybrid too can misplace such a shell. That near the conduction-band bottom, and at so high a charge, (−2/−4) may not lie in the gap at all, given the error of the correction for the cell's size.", "In the study in r²SCAN, the last hole at a charge of +2 is bound hardly more deeply, if at all, than one that traps itself in the perfect crystal, which gains 0.26 eV with its self-interaction avoided. So it may belong or pass to the host, and that charge may not be stable. In the study in r²SCAN, the last electron at a charge of −4 is bound hardly more deeply, if at all, than one that traps itself in the perfect crystal, which gains perhaps 0.17 eV with its self-interaction avoided. So it may belong or pass to the host, and that charge may not be stable. In our tests on oxides of Zn, Cd or main-group metals, DD-RSH-CAM's gap was usually wider than the measured one, in nine of them by 0.7 eV on average. So this gap may be too wide, and levels may lie nearer one edge or both than is given.", "The search can miss holes that are trapped on separate anions, and the hybrid was given a further start for them only where its notes say so, on one choice of atoms. So a state with several holes may lie lower than any here, by some tenths of an eV or more, which would move or add levels on the valence band's side."]}, "run_times": ["HSE06 single point, with a search for lower states, in our DFT code (80 atoms): 14 s on one H200.", "HSE06 relaxation, with a search for lower states, in our DFT code (80 atoms): 10 s on one H200.", "HSE06 band edges of the host in our DFT code (10 atoms): 11 s on 16 vCPUs (AMD EPYC).", "HSE06 relaxation of the host's own cell in our DFT code (10 atoms): 100 s on 8 vCPUs (Intel Xeon).", "HSE06 band edges of the host in our DFT code (10 atoms): 27 s on 8 vCPUs (Intel Xeon).", "HSE06 relaxation, with a search for lower states, in our DFT code, 12 runs (80 atoms): 439 to 2,181 s each on 8 vCPUs (AMD EPYC, Intel Xeon).", "DD-RSH-CAM single point, with a search for lower states, in our DFT code (80 atoms): 16 s on one H200.", "DD-RSH-CAM relaxation, with a search for lower states, in our DFT code (80 atoms): 15 s on one H200.", "DD-RSH-CAM band edges of the host in our DFT code (10 atoms): 16 s on 16 vCPUs (AMD EPYC).", "DD-RSH-CAM relaxation of the host's own cell in our DFT code (10 atoms): 52 s on 8 vCPUs (AMD EPYC).", "DD-RSH-CAM band edges of the host in our DFT code (10 atoms): 79 s on 8 vCPUs (Intel Xeon).", "DD-RSH-CAM relaxation, with a search for lower states, in our DFT code, 11 runs (80 atoms): 983 to 10,076 s each on 8 vCPUs (AMD EPYC, Intel Xeon).", "HSE06 single point, with a search for lower states, in our DFT code (80 atoms): 601 s on 8 vCPUs (Intel Xeon).", "DD-RSH-CAM single point, with a search for lower states, in our DFT code (80 atoms): 370 s on 8 vCPUs (Intel Xeon).", "HSE06 single point of a reference in our DFT code, 2 runs (1 to 2 atoms): 11 to 72 s each on 8 vCPUs (AMD EPYC).", "r²SCAN single point, with a search for lower states, in our DFT code, 5 runs (80 atoms): 29 to 205 s each on 8 vCPUs (AMD EPYC, Intel Xeon).", "r²SCAN single point of a reference in our DFT code, 2 runs (1 to 2 atoms): 3 to 8 s each on 8 vCPUs (AMD EPYC)."]}